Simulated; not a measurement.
{"formula": "MgNiCuIn", "space_group": "F-43m", "property": "Bader charges", "method": {"name": "r²SCAN, with Bader's analysis of the density", "program": "our DFT code", "known_error": "In our tests on over 100 crystals, our DFT code's and VASP's mean charges of an element differed by 0.01 e in the median, and by about 0.3 e at most, in perchlorates, where our DFT code's match a calculation with all the electrons."}, "notes": ["A Bader charge is not an oxidation state: in a salt it's usually smaller, and in an alloy it also counts how the atoms share the space.", "Our own script averages the atoms' charges, and gives any maximum of the density on a bond between two like atoms of a non-metal or metalloid to those atoms.", "Electrons between the atoms, as in an electride, count as an atom's unless the density has a maximum there."], "values": {"mean_charges_e": {"Mg": 1.59, "Ni": -0.86, "Cu": -0.63, "In": -0.09}, "mean_basin_volumes_Å3": {"Mg": 5.5, "Ni": 17.8, "Cu": 16.9, "In": 19.5}}, "structure": {"cell": {"a": 6.204}, "sites": [["Mg", "4a", 0, 0, 0], ["Ni", "4c", 0.25, 0.25, 0.25], ["Cu", "4d", 0.75, 0.75, 0.75], ["In", "4b", 0.5, 0.5, 0.5]], "relaxed_in": "r²SCAN", "starting_structure": "a calculated one from the Open Quantum Materials Database"}, "ground_state": {"method": "r²SCAN", "program": "our DFT code", "energy_above_hull_meV_per_atom": 44, "magnetic_order": "none"}, "run_times": {"this_property": ["Our DFT code, r²SCAN single point with Bader charges (4 atoms, 15×15×15 k-mesh): 14 s on 4 vCPUs (AMD EPYC)."]}}